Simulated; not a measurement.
{"step": "Ir(cod)(Cp)* → Ir(cyclo[CH2CH2CHCHCH2CHCHCH])(Cp)* + H*", "abbreviations": {"cod": "1,5-cyclooctadiene, C8H12", "Cp": "cyclopentadienyl, C5H5"}, "face": "Ir(100)", "about": "Part of a network of reactions for the thermal atomic layer deposition of Ir on itself. The slab was cut from the crystal at rev-vdW-DF2's lattice (a = 3.859 Å), and is 7.7 Å thick, with its lowest 60% of atoms held. In rev-vdW-DF2 its surface energy is 22% above that of the lowest face that was tried, (111). In rev-vdW-DF2's tests of this slab with Cl, CO and an adatom, a finer k-mesh than the energies' moved an energy of adsorption by up to 0.009 eV (0.5%), a wider cell (where the site was the same) by 0.02 eV (0.9%), and more held layers by 0.06 eV (3.3%), where the percentages are of those energies' mean size. This face is as it was cut. A real clean Ir(100) takes on a denser, nearly hexagonal top layer, which many adsorbates undo, and which wasn't calculated.", "method": "Plane-wave PAW DFT in our DFT code. rev-vdW-DF2 made the structures and vibrations, from starts that learned potentials proposed, and r²SCAN+rVV10, optB88-vdW and RPBE are single points on those structures. optB88-vdW is close kin to rev-vdW-DF2, so their agreement shows little, and RPBE has no dispersion, so it binds large fragments too weakly. A star marks what is adsorbed. Each fragment is alone in its cell on a clean face, where a film that grows is crowded and rough. Energies are electronic, with no zero-point energy unless they say so. The slab is Ir125, with its lowest 75 atoms held, in a cell of 1.86 nm² by 30 Å, with a dipole correction. Its k-mesh is 2×2 shifted for structures and 3×3 shifted for energies, which are extrapolated from a Gaussian smearing of 0.2 eV. Each energy had a search for lower electronic states. rev-vdW-DF2's also tested for a magnet, and the other methods have spin only where it found one. Wavenumbers are with the slab held still, so by the reduced mass the stretch of a bond to one of its atoms is too low, by up to about half where that atom is much the lighter. Reactants and products are each at their lowest found, and apart, from runs that aren't among those timed here. For a metal complex that any cycle doses, a whole silane, H2, O2, O3 and N2O, that is only among the forms in which it lands from the gas. Free molecules and solids were relaxed in rev-vdW-DF2 too, in cells and meshes of their own, and each method has one cutoff for them and the slab. Atoms count as bonded within 1.22 times the sum of their covalent radii plus 0.1 Å, and hollows of different stacking aren't told apart.", "search": "The learned potential PET-MAD began 18 scans and 40 guesses with the bonds half made, and refined the lowest, which it also tried at 24 other places. Another learned potential climbed from 32 copies of the lowest tops. DFT tried 2 of the lowest paths, and a lower one may exist. Moves between sites and conformers are taken to be faster than the step. One calculator jumped between all these structures, which is the likely cause of any warning on its trajectory's energy.", "known_errors": ["Against 15 barriers of small molecules on Ru, Rh, Ir and NiAl, derived from measurements (three are those of functionals that match molecular beams, one of them RPBE), the mean absolute error was 0.41 eV (46% of the mean size) in rev-vdW-DF2, 0.50 (55%) in r²SCAN+rVV10, 0.35 (39%) in optB88-vdW and 0.16 (18%) in RPBE. On average rev-vdW-DF2 put the 7 from the gas 0.56 eV (77%) too low, the 5 splittings on the surface 0.29 eV (31%) too low and the 3 recombinations 0.28 eV (22%) too high. In rev-vdW-DF2, 29 differences between them of over 0.2 eV (0.87 on average) were 58% off, and 86% had the right sign. So rev-vdW-DF2 missed our pass mark (0.2 eV and 25%, with differences under 50% off and 85% right in sign). RPBE met it. Trends between faces are barely tested. No measured case had a halogen, a precursor or a large ligand, or was on Mo or a silicide.", "In all 26 whole reactions that were checked against tabulated enthalpies (of metal halides, carbonyls and RuO₄), all four methods put the way from the gaseous precursor to the film too far uphill, by a mean 1.6 to 1.9 eV a molecule (47% to 57% of the mean size). Their spread doesn't show this error, and how it's shared among the steps is unknown.", "A random 162 steps were searched again on PET-MAD alone, about three times as hard and from another seed. In rev-vdW-DF2 its top was over 0.1 eV lower (about 14% of a typical barrier) in 24, and that much higher in 11. Only 10 of the lower ones were converged saddles that lead to the products, and those were at most 0.5 eV lower.", "As a test of the program alone, VASP made r²SCAN+rVV10 single points on the same structures for 1099 steps of smaller fragments without spin. Its barriers differed from our DFT code's by a mean 0.004 eV (0.6% of their mean size), and by at most 0.03."], "outcome": "The top is a saddle that was converged on DFT's forces, with a negative curvature along its mode. DFT relaxations from its two sides gave the structures before and after it. Those could stop at 0.05 eV/Å, so either may be a shelf and no true minimum.", "top_above_the_reactants_eV": {"r²SCAN+rVV10": 0.68, "optB88-vdW": 0.67, "RPBE": 0.92}, "top_above_the_free_molecule_eV": {"r²SCAN+rVV10": -1.52, "optB88-vdW": -1.04, "RPBE": 0.86, "signs": "differ, but only by RPBE's"}, "reaction_energy_eV": {"rev-vdW-DF2": -3.32, "r²SCAN+rVV10": -3.82, "optB88-vdW": -3.14, "RPBE": -1.65, "range": "2.17 eV, 73% of their mean size (0.68 eV without RPBE)", "signs": "agree"}, "rates": {"about": "By transition-state theory, at kT/h over the highest in free energy of the top and the two sides, with no tunnelling, diffusion or count of equivalent paths. Where two fragments meet, a constant is per site, and is to be multiplied by both coverages. The adsorbate's atoms vibrate harmonically on a rigid slab, with imaginary modes and those under 50 cm⁻¹ raised to that, which understates the entropy of what is loosely bound.", "°C": [200, 300, 400], "forward": {"rev-vdW-DF2_zero_point_change_to_the_top_eV": -0.15, "rev-vdW-DF2_prefactor_over_the_top_at_300_°C_per_s": "2.2e+12", "log10_rate_constant_per_s": {"rev-vdW-DF2": [6.3, 7.4, 8.2], "r²SCAN+rVV10": [6.6, 7.6, 8.3], "optB88-vdW": [6.7, 7.7, 8.4], "RPBE": [4.0, 5.5, 6.5], "range": [2.7, 2.2, 1.9], "range_without_RPBE": [0.4, 0.3, 0.2]}}, "backward": {"rev-vdW-DF2_zero_point_change_to_the_top_eV": 0.09, "rev-vdW-DF2_prefactor_over_the_top_at_300_°C_per_s": "3.0e+14", "log10_rate_constant_per_s": {"rev-vdW-DF2": [-29.5, -21.8, -16.3], "r²SCAN+rVV10": [-34.5, -25.9, -19.9], "optB88-vdW": [-27.1, -19.8, -14.7], "RPBE": [-13.9, -8.9, -5.4], "range": [20.6, 17.0, 14.5], "range_without_RPBE": [7.4, 6.1, 5.2]}}, "from_the_gas": {"about": "Of an ideal gas that is trapped at every collision, and then either leaves or takes this step, on 15 sites a nm².", "collisions_per_site_and_s_at_10_Pa": [4200.0, 3800.0, 3500.0], "log10_chance_per_collision": {"rev-vdW-DF2": [0.0, 0.0, 0.0], "r²SCAN+rVV10": [0.0, 0.0, 0.0], "optB88-vdW": [0.0, 0.0, 0.0], "RPBE": [-13.1, -11.7, -10.6], "range": [13.1, 11.7, 10.6], "range_without_RPBE": [0.0, 0.0, 0.0]}}}, "in_rev-vdW-DF2": {"apart": {"Ir(cod)(Cp)*": "C to 1 Ir (×5)", "Ir(cyclo[CH2CH2CHCHCH2CHCHCH])(Cp)*": "Ir to 4 Ir; C to 1 Ir (×8)", "H*": "H to 2 Ir"}, "along_the_path": {"before": {"eV_against_the_top_on_the_structures_mesh": -0.24, "parting_C19–H20_Å": 1.13, "bonded": "C to 1 Ir"}, "top": {"eV_against_the_top_on_the_structures_mesh": 0.0, "parting_C19–H20_Å": 1.42, "bonded": "C to 1 Ir (×2); H to 1 Ir"}, "after": {"eV_against_the_top_on_the_structures_mesh": -0.65, "parting_C19–H20_Å": 2.5, "bonded": "C to 1 Ir (×2); H to 2 Ir"}}, "at_the_top": {"bonds_to_the_slab_Å": {"C2–Ir(s)": [2.15], "C19–Ir(s)": [2.36], "H20–Ir(s)": [1.71]}, "own_bonds_Å": {"Ir1–C2": 2.29, "Ir1–H3": 1.9, "C2–H3": 1.21, "Ir1–C4": 2.11, "C2–C4": 1.48, "C4–C6": 1.52, "C6–C9": 1.54, "Ir1–C12": 2.15, "C9–C12": 1.53, "Ir1–C14": 2.15, "C12–C14": 1.43, "C14–C16": 1.51, "C2–C19": 1.51, "C16–C19": 1.54, "Ir1–C22": 2.3, "Ir1–C24": 2.17, "C22–C24": 1.44, "Ir1–C26": 2.2, "C24–C26": 1.45, "Ir1–C28": 2.25, "C26–C28": 1.44, "Ir1–C30": 2.33, "C22–C30": 1.42, "C28–C30": 1.44}, "bader_charge_e": 0.44, "bader_charges_e": {"Ir1": 0.59, "C2": -0.21, "C4": -0.08, "C6": 0.05, "C9": 0.05, "C12": -0.08, "C14": -0.09, "C16": 0.05, "C19": -0.1, "C22": -0.08, "C24": -0.11, "C26": -0.09, "C28": -0.1, "C30": -0.07}, "work_function_eV": {"clean": 5.81, "with_it": 4.15}, "d_band_centre_of_the_bonded_atoms_when_clean_eV": -2.03, "largest_move_of_a_slab_atom_Å": 0.09, "wavenumbers_cm-1": "746i 24 36 48 59 68 109 117 137 170 203 241 275 290 306 331 353 369 389 423 486 516 534 568 576 589 637 653 698 749 791 803 809 811 815 819 840 854 869 881 896 915 921 953 971 978 984 994 999 1007 1036 1041 1069 1077 1098 1116 1138 1165 1186 1205 1230 1237 1268 1275 1298 1310 1323 1330 1334 1345 1386 1407 1412 1420 1427 1456 1795 2000 2888 2895 2932 2948 2961 2985 2993 3014 3021 3032 3043 3100 3131 3153 3157"}}, "notes": ["Ir(cod)(Cp)* is taken as it lands from the gas, with no full bond from its Ir to the slab. A form with one may be much lower, and may be the one in which it lands on another face.", "Whatever has over nine atoms other than H is in a wider cell than the rest. Each energy is taken against its own cell's clean slab."], "doubts": ["Some of these results are doubtful; see the notes after them."], "notes_on_the_results": {"doubts": ["Ir(cyclo[CH2CH2CHCHCH2CHCHCH])(Cp)* has a ring that lies on the slab, and holds its Ir by only one carbon, so it's well on the way to splitting."]}, "run_times": ["a search for a fragment's poses with the learned potential PET-MAD (156 atoms): 2,049 s on 16 vCPUs (Intel Xeon).", "a search for a step's saddles with the learned potential PET-MAD (156 atoms): 2,510 s on 16 vCPUs (Intel Xeon).", "rev-vdW-DF2 search for a saddle and its ends in our DFT code, with the learned potential PET-MAD choosing the steps (156 atoms): 3,989 s on 16 vCPUs (AMD EPYC).", "rev-vdW-DF2 relaxation of a slab in our DFT code (125 atoms): 186 s on 16 vCPUs (Intel Xeon).", "a run of our DFT code that needed more memory, 2 runs (125 to 156 atoms): 231 to 248 s each on 16 vCPUs (AMD EPYC).", "rev-vdW-DF2 single point on a slab in our DFT code, with a search for lower electronic states, 2 runs (125 to 156 atoms): 959 to 1,087 s each on 32 vCPUs (AMD EPYC, Intel Xeon).", "r²SCAN+rVV10 single point on a slab in our DFT code, with a search for lower electronic states, 2 runs (125 to 156 atoms): 928 to 1,051 s each on 16 vCPUs (AMD EPYC, Intel Xeon).", "optB88-vdW single point on a slab in our DFT code, with a search for lower electronic states, 2 runs (125 to 156 atoms): 213 to 241 s each on 16 vCPUs (AMD EPYC).", "RPBE single point on a slab in our DFT code, with a search for lower electronic states, 2 runs (125 to 156 atoms): 152 to 266 s each on 16 vCPUs (AMD EPYC).", "rev-vdW-DF2 single point on a slab in our DFT code, with a search for lower electronic states (125 atoms): 294 s on 16 vCPUs (Intel Xeon).", "searches for saddles and their ends with a learned potential, and not DFT (156 atoms): 28 s on one shared H100.", "rev-vdW-DF2 force constants of an adsorbate by finite differences in our DFT code, 6 runs (156 atoms): 1,600 to 3,621 s each on 16 vCPUs (AMD EPYC, Intel Xeon)."]}